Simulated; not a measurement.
{"formula": "Sr2SnO4", "space_group": "P4_2/ncm", "property": "effective masses", "method": {"name": "r²SCAN without spin–orbit coupling or phonons, as the bare bands' conductivity masses, averaged over each edge's carriers at 300 K", "program": "The DFT code and BoltzTraP2 26.3.1", "known_error": "We have no test on bands as narrow as its holes', whose masses depend strongly on the functional, and whose real carriers often hop as small polarons, while in our tests the electrons' masses of 12 semiconductors were 8% off HSE06's."}, "notes": ["A carrier's mass is the harmonic mean over directions.", "The distance to the next band is the least at one k-point, among the states within 0.1 eV of the edge.", "The remaining notes are on the crystal's structure and ground state.", "The gap in r²SCAN is typically 20 to 30% too narrow, by our tests."], "values": {"electron_mass_mₑ": 0.41, "electron_masses_by_direction_mₑ": {"in the ab plane": 0.37, "along c": 0.51}, "electron_density_of_states_mass_mₑ": 0.4, "effective_density_of_conduction_states_at_300_K_per_cm3": 6.5e+18, "conduction_bottom_at": "Γ", "distance_to_the_next_conduction_band_eV": 0.55, "hole_mass_mₑ": 5.0, "hole_masses_by_direction_mₑ": {"in the ab plane": 6.9, "along c": 3.2}, "hole_density_of_states_mass_mₑ": 5.4, "effective_density_of_valence_states_at_300_K_per_cm3": 3.1e+20, "valence_top_at": "Γ", "distance_to_the_next_valence_band_eV": 0.0}, "structure": {"origin_choice": 2, "cell": {"a": 5.773, "c": 12.502}, "sites": [["Sr", "8i", 0.0116, 0.0116, 0.1468], ["Sn", "4c", 0, 0, 0.5], ["O", "4a", 0.75, 0.25, 0], ["O", "4e", 0.25, 0.25, 0.4753], ["O", "8i", 0.0364, 0.0364, 0.6628]], "relaxed_in": "r²SCAN", "starting_structure": "a calculated one from the Materials Project"}, "ground_state": {"method": "r²SCAN", "program": "dft", "energy_above_hull_meV_per_atom": 0, "magnetic_order": "none"}, "notes_on_the_results": {"notes": ["The remaining notes are on the crystal's structure and ground state.", "The crystal's relaxation began in space group Pccn with 28 atoms in the primitive cell, and ended within 0.03 Å of the higher symmetry of space group P4_2/ncm."]}, "run_times": {"this_property": ["r²SCAN single point with band energies, 6 runs (28 atoms, 24 k-points): from 8 s (bands at 36 k-points) to 48 s (bands at 320 k-points) on 16 vCPUs (AMD EPYC), summing to 2.5 min.", "BoltzTraP2, band interpolation and Boltzmann transport (28 atoms, 16 bands, 447 irreducible k-points): 18 s on 4 vCPUs (AMD EPYC).", "Together these used 41 vCPU-minutes."]}}